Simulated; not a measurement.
{"formula": "MgNiP2O7", "space_group": "P-1", "property": "band gap", "method": {"name": "HSE06, without phonons or spin–orbit coupling", "program": "dft", "known_error": "In our tests on 44 magnetic insulators of 3d metals, HSE06 missed the measured gap, mostly an edge of absorption, by 0.7 eV on average, and was usually too wide."}, "notes": ["Whether the gap is direct is judged in the zone of the magnetic cell, which is twice as large as the crystal's primitive cell and folds its bands.", "Excitations within a partly filled d shell can absorb light far below this gap.", "The remaining notes are on the crystal's structure and ground state.", "r²SCAN+U can choose the wrong magnetic order, or give one to a crystal that really has none."], "values": {"band_gap_eV": 5.12, "gap_type": "direct", "least_direct_gap_eV": 5.12, "sizes_of_the_largest_moments_within_atomic_spheres_μB": {"Ni": 1.72}}, "structure": {"cell": {"a": 6.217, "b": 6.414, "c": 6.775, "alpha": 80.74, "beta": 65.23, "gamma": 80.4}, "sites": [["Mg", "2i", 0.206, 0.1472, 0.365], ["Ni", "2i", 0.407, 0.3204, 0.6954], ["P", "2i", 0.141, 0.6265, 0.1996], ["P", "2i", 0.2642, 0.8324, 0.7483], ["O", "2i", 0.096, 0.9293, 0.6409], ["O", "2i", 0.0992, 0.7618, 0.9915], ["O", "2i", 0.1145, 0.3468, 0.6238], ["O", "2i", 0.2277, 0.4005, 0.1428], ["O", "2i", 0.308, 0.7422, 0.24], ["O", "2i", 0.4199, 0.6371, 0.6424], ["O", "2i", 0.4326, 0.9871, 0.7384]], "relaxed_in": "r²SCAN+U (U = 2.4 eV on Ni)", "starting_structure": "a calculated one from the Materials Project"}, "ground_state": {"method": "r²SCAN+U", "program": "dft", "energy_above_hull_meV_per_atom": 34, "band_gap_eV": 3.85, "magnetic_order": "antiferromagnetic"}, "notes_on_the_results": {"notes": ["The remaining notes are on the crystal's structure and ground state.", "Another structure of this formula, one from the Materials Project in space group P-1 too but with its atoms arranged differently, lies 29 meV per atom below the crystal."]}, "run_times": {"this_property": ["HSE06 single point with band energies (44 atoms, 12 k-points, bands at 7 k-points, spin-polarised): 47 s on 16 vCPUs (AMD EPYC)."]}}